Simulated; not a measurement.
{"formula": "BaTi4(PO4)6", "space_group": "R-3", "property": "band gap under pressure", "method": {"name": "r²SCAN, from cells of slightly less and more volume with the shape and atoms relaxed, at 0 K", "program": "dft", "known_error": "In our tests of r²SCAN on nine mostly stiff crystals without moments, the gap's dE/d ln V was on average 1.0 eV from the measured one and its dE/dP 7 meV per GPa, though a soft crystal's error per GPa can be many times that."}, "notes": ["The remaining notes are on the crystal's structure and ground state.", "In a wide-gap oxide of Ti, V, Nb, Ta, Mo or W, the gap in r²SCAN is typically 0 to 15% below the measured edge of absorption, by our tests."], "caution": "Some of these results are doubtful; see the notes after them.", "values": {"gap_slope_with_pressure_meV_per_GPa": null, "gap_slope_with_log_volume_eV": null, "least_direct_gap_slope_with_log_volume_eV": null, "hydrostatic_bulk_modulus_GPa": 64.5}, "structure": {"cell": {"a": 8.296, "c": 23.272}, "sites": [["Ba", "3a", 0, 0, 0], ["Ti", "6c", 0, 0, 0.151], ["Ti", "6c", 0, 0, 0.3521], ["P", "18f", 0.0002, 0.283, 0.7488], ["O", "18f", 0.0091, 0.1893, 0.0954], ["O", "18f", 0.0324, 0.8304, 0.1961], ["O", "18f", 0.0668, 0.2156, 0.3971], ["O", "18f", 0.0797, 0.2203, 0.6997]], "relaxed_in": "r²SCAN", "starting_structure": "a calculated one from the Materials Cloud three-dimensional crystals database, as copied in the data set Massive Atomic Diversity"}, "ground_state": {"method": "r²SCAN", "program": "dft", "energy_above_hull_meV_per_atom": 0, "band_gap_eV": 3.35, "magnetic_order": "none"}, "notes_on_the_results": {"notes": ["With 2% less and more volume (steps of 0.02 in ln V), and the shape and atoms relaxed, the pressure changes by +1.23 and −1.35 GPa, which is a bulk modulus of 64.5 GPa. Each 1% of volume changes a by 0.48% and c by 0.04%.", "The r²SCAN gap changes by +65 meV when squeezed and by −81 meV when stretched. Those make no single slope. The squeezed side alone gives a dE/d ln V of −3.25 eV and the stretched side −4.03, and neither counts as a result.", "The least direct gap changes by +64 meV when squeezed and by −82 meV when stretched. Those make no single slope. The squeezed side alone gives a dE/d ln V of −3.22 eV and the stretched side −4.08, and neither counts as a result."]}, "run_times": {"this_property": ["r²SCAN relaxation in a fixed cell, 5 runs (35 atoms, 98 k-points): from 13 s (2 steps) to 35 s (7 steps) on 16 vCPUs (AMD EPYC), summing to 2.2 min.", "r²SCAN single point with band energies, 3 runs (35 atoms, 25 k-points): from 8 s (bands at 32 k-points) to 12 s (bands at 33 k-points) on 16 vCPUs (AMD EPYC), summing to 32 s.", "Together these used 45 vCPU-minutes."]}}